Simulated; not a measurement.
{"subject": "A step of wet etching: the Si–Si bond of Si(OSiH₃)(SiH₃)(OH)–SiH₃, attacked in water by water, with 3 further water molecules", "context": "The cluster is a free molecule that stands for one site of silicon with oxygen, with no lattice to hold it. The etchant is met in rinses and every aqueous bath. Clusters and etchants are crossed systematically, so this needn't be a workable etch, and one step's rate isn't a film's etch rate.", "cluster_smiles": "O[Si:1]([SiH3])(O[SiH3])[SiH3:2]", "etchant_smiles": "[OH2:3]", "numbered_atoms": "1 is the centre, 2 leaves it, and 3 or an atom like it attacks. Protons on N, O, S and halogens are free to move, so the names are of the starting forms.", "total_charge": 0, "method": {"search": "A learned potential (OrbMol-v2), with a correction for the solvent that we fitted to DFT, searched at random for the complexes, intermediates and saddles, with protons passing directly or by way of the other molecules. It kept only paths on which the named etchant breaks the named bond, though a water may bind the centre too, and which leave the cluster's other bonds whole. So an attack by another of the molecules, on another bond or on a capping group may be faster. Most of that search ran on a quicker network that we taught to copy the potential, which then refined the lowest. All structures are closed shells, so no path by way of radicals, or of the solid's own electrons and holes, was searched.", "structures_and_vibrations": "B3LYP-D4 in PySCF, in a C-PCM continuum of water with SMD's radii (but at least 2 Å for metals), then converged the lowest candidates, followed each saddle downhill to both its ends by relaxations in short steps, and gave the vibrations, by differences of its forces. Its basis is def2-SVP on H to F, and def2-TZVP on heavier atoms without the main groups' f functions, with diffuse functions on N, chalcogens and halogens. Every structure, vibration and energy here is from DFT or beyond. ", "energies": "Final energies are single points by PySCF, in the def2-TZVPD basis with density fitting, in SMD's continuum of water at 25 °C, with SMD18's radii for Br and I and at least 2 Å for each metal. Elements past Kr have def2's scalar-relativistic core potentials, and there is no other relativity, no spin–orbit coupling and no counterpoise correction. The second continuum is C-PCM, with 1.2 times the van der Waals radii (1.32 Å for H, and at least 2.4 Å for metals) and no surface tensions. The values in a vacuum are on the same structures. There most ions with two or more negative charges don't bind their last electrons, which only the basis holds in. CCSD(T) is a composite estimate of its basis limit in a vacuum, with ωB97M-V's solvation energy added: Hartree–Fock in quadruple zeta, MP2's correlation extrapolated from triple and quadruple zeta (both by PySCF), and Psi4's DLPNO-CCSD(T) less its local MP2 in triple zeta, with its normal cut-offs, but for a tight one on pairs and looser ones on triples. The bases are jun-cc-pV(n+d)Z for H, B to F and Al to Cl, cc-pwCVnZ for the d block, and aug-cc-pwCVnZ less its highest diffuse shell for the heavier p block, with core potentials from Cu on. The d block's outer cores and the heavier p block's d shells are correlated, and other cores are frozen. On 14 small reactions of ours, the local approximation was 0.014 eV (0.6% of their mean size) from canonical CCSD(T) on average, and at most 0.04 eV (3%), and bound every complex a little too weakly.", "charges_and_bond_orders": "Charges, Wiberg's bond orders (both in intrinsic atomic orbitals) and frontier levels are ωB97M-V's in SMD. Atoms are numbered by their lines in that point's own structure, and angles are in degrees.", "free_energies": "A free energy adds to each method's energy the zero-point and thermal terms of a rigid rotor and harmonic oscillator, with Grimme's free-rotor entropy for soft modes, at 1 mol/L. Each state is the lowest arrangement that was found for it, with no symmetry number or entropy of conformers, so values are for one bond. Changes of conformer and of hydrogen bonds, the moves of protons away from an intermediate's centre or within the reactants' and products' complexes, and a metal's uptake of water are all taken to be fast.", "barriers_and_rates": "The barrier is the largest rise in free energy along the path, from the separate reactants, their complex, or any intermediate that is reached before that rise's top. B3LYP-D4, with estimated thermal terms, judges which minima off the path are so reached. But where such a minimum seemed deep enough to raise the barrier, and its way in lay within about 30 kJ/mol of that top, ωB97M-V at 25 °C settles it for all methods. Every method's barrier is along the path that is lowest by ωB97M-V, which needn't be its own lowest. Rates are Eyring's, with no tunnelling or recrossing. The continuum is that of pure water at 25 °C at every temperature, which is a rough stand-in for a hot or concentrated bath, and its own entropy is counted in the energy. Bringing molecules together costs a gas's entropy here, so a barrier from the separate reactants probably grows too fast with temperature, by roughly 15 kJ/mol in 100 K, and these rates give no reliable activation energy."}, "known_errors": "These calculations missed their check against measurements, in every method. On 31 measured rates of molecules in water, ωB97M-V's barriers are 13 kJ/mol (17%) off on average, which is over a hundredfold in rate. It orders 49 of 53 clearly different pairs of molecules' rates rightly, but its differences are about as far off as the measured ones are large. Against 19 etch rates of Si, Ge and their compounds, each taken as one site's barrier, it's 27 kJ/mol (30%) off, and orders only 16 of 21 clear pairs rightly, so it doesn't predict selectivities. Its 22 activation energies are 30 kJ/mol (51%) too low on average. No molecule tested an oxidation, fluoride's attack on Si, or any bond of Si or Ge but Si–O, and nothing tested HfO₂, ZrO₂, a low-k film or any III–V compound but AlN. For Si–Si and Si–H bonds, ωB97M-V's barriers are 4 kJ/mol (5%) off on average against five etch rates of silicon, in baths with no oxidant. In our own tests, three new searches in place of the one, with an earlier and less thorough way of following them up, moved 102 barriers by 4 kJ/mol (6%) on average, 13 of them by over 10, and by at most 26. Converging and vibrating the structures again in a triple-zeta basis on every atom moved 21 smaller cases' barriers by 1.2 kJ/mol (1.4%) on average, and by at most 4. The forces leave out the grid's response. Adding it, on a finer grid, moved 34 structures' free energies by 0.3 kJ/mol on average (0.4% of a typical barrier), and by at most 3.", "separate_reactants": {"about": "The zero of every level is the cluster alone at 1 mol/L, and the etchant together with its waters at 13.8 mol/L, which is pure water's 55.3 shared among such clusters, each in the continuum.", "cluster": {"centre": "Si2", "centre's_charge": 1.07, "centre's_neighbours": [{"atoms": "Si2–Si4", "group": "SiH₃, which leaves", "length_ang": 2.353, "bond_order": 0.93, "charge": 0.34}, {"atoms": "Si2–O1", "group": "OH", "length_ang": 1.662, "bond_order": 0.76, "charge": -0.9, "hydrogen_bonds_accepted": 0, "angle_from_the_leaving_atom": 111}, {"atoms": "Si2–Si3", "group": "SiH₃", "length_ang": 2.353, "bond_order": 0.93, "charge": 0.33, "angle_from_the_leaving_atom": 115}, {"atoms": "Si2–O5", "group": "O(Si)", "length_ang": 1.649, "bond_order": 0.72, "charge": -1.01, "hydrogen_bonds_accepted": 0, "angle_from_the_leaving_atom": 106}], "highest_filled_eV": -9.19, "lowest_empty_eV": 0.792}, "etchant_with_its_waters": {"molecules": "4 H₂O", "highest_filled_eV": -11.552}}, "mechanism": "associative: the centre takes a new group, and the bond breaks afterwards", "lowest_path_found": [{"point": "the reactants' complex", "molecules": "Si₄H₁₀O₂ + 4 H₂O", "free_energy_at_25_C_kJ_per_mol": {"ωB97M-V": 17.3, "PBE0-D3(BJ)": 13.4, "r²SCAN-D4": 12.6, "LC-ωPBE-D3(BJ)": 16.5, "ωB97M-V in C-PCM": 20.0}, "energy_without_thermal_terms_by_ωB97M-V_kJ_per_mol": -35.8, "centre": "Si2", "centre's_charge": 1.03, "centre's_neighbours": [{"atoms": "Si2–Si6", "group": "SiH₃, which leaves", "length_ang": 2.354, "bond_order": 0.94, "charge": 0.34}, {"atoms": "Si2–O1", "group": "OH", "length_ang": 1.657, "bond_order": 0.77, "charge": -0.89, "hydrogen_bonds_accepted": 1, "angle_from_the_leaving_atom": 106}, {"atoms": "Si2–Si3", "group": "SiH₃", "length_ang": 2.353, "bond_order": 0.93, "charge": 0.34, "angle_from_the_leaving_atom": 115}, {"atoms": "Si2–O4", "group": "O(Si)", "length_ang": 1.663, "bond_order": 0.7, "charge": -1.0, "hydrogen_bonds_accepted": 1, "angle_from_the_leaving_atom": 110}]}, {"point": "saddle 1", "what": "Between the two ends of its descents, Si2–O8 forms, H24 moves from O9 to O10 and H25 moves from O8 to O9.", "unstable_mode_per_cm": "636i", "that_mode_mostly_changes": ["O10–H24", "O9–H24"], "free_energy_at_25_C_kJ_per_mol": {"ωB97M-V": 81.1, "PBE0-D3(BJ)": 74.9, "r²SCAN-D4": 68.0, "LC-ωPBE-D3(BJ)": 79.4, "ωB97M-V in C-PCM": 89.1}, "energy_without_thermal_terms_by_ωB97M-V_kJ_per_mol": 33.5, "note": "By ωB97M-V, with the thermal terms, it lies under a neighbouring minimum, and so is no barrier from that side.", "centre": "Si2", "centre's_charge": 1.11, "centre's_neighbours": [{"atoms": "Si2–Si6", "group": "SiH₃, which leaves", "length_ang": 2.359, "bond_order": 0.9, "charge": 0.29}, {"atoms": "Si2–O1", "group": "OH", "length_ang": 1.718, "bond_order": 0.65, "charge": -0.86, "hydrogen_bonds_accepted": 1, "angle_from_the_leaving_atom": 119}, {"atoms": "Si2–Si3", "group": "SiH₃", "length_ang": 2.364, "bond_order": 0.9, "charge": 0.29, "angle_from_the_leaving_atom": 122}, {"atoms": "Si2–O4", "group": "O(Si)", "length_ang": 1.805, "bond_order": 0.5, "charge": -1.05, "hydrogen_bonds_accepted": 0, "angle_from_the_leaving_atom": 89}, {"atoms": "Si2–O8", "group": "OH", "length_ang": 1.855, "bond_order": 0.48, "charge": -0.86, "hydrogen_bonds_accepted": 1, "angle_from_the_leaving_atom": 90}], "other_changing_bonds": [{"atoms": "O8–H25", "length_ang": 1.459, "bond_order": 0.23}, {"atoms": "O9–H24", "length_ang": 1.184, "bond_order": 0.45}, {"atoms": "O9–H25", "length_ang": 1.056, "bond_order": 0.61}, {"atoms": "O10–H24", "length_ang": 1.237, "bond_order": 0.4}]}, {"point": "intermediate 1", "what": "an adduct", "molecules": "Si₄H₁₁O₃⁻ + H₃O⁺ + 2 H₂O", "free_energy_at_25_C_kJ_per_mol": {"ωB97M-V": 84.3, "PBE0-D3(BJ)": 80.4, "r²SCAN-D4": 75.4, "LC-ωPBE-D3(BJ)": 84.4, "ωB97M-V in C-PCM": 93.9}, "energy_without_thermal_terms_by_ωB97M-V_kJ_per_mol": 25.8, "centre": "Si2", "centre's_charge": 1.11, "centre's_neighbours": [{"atoms": "Si2–Si6", "group": "SiH₃, which leaves", "length_ang": 2.358, "bond_order": 0.9, "charge": 0.29}, {"atoms": "Si2–O1", "group": "OH", "length_ang": 1.731, "bond_order": 0.63, "charge": -0.84, "hydrogen_bonds_accepted": 1, "angle_from_the_leaving_atom": 119}, {"atoms": "Si2–Si3", "group": "SiH₃", "length_ang": 2.365, "bond_order": 0.9, "charge": 0.29, "angle_from_the_leaving_atom": 123}, {"atoms": "Si2–O4", "group": "O(Si)", "length_ang": 1.815, "bond_order": 0.49, "charge": -1.05, "hydrogen_bonds_accepted": 0, "angle_from_the_leaving_atom": 88}, {"atoms": "Si2–O8", "group": "OH", "length_ang": 1.817, "bond_order": 0.52, "charge": -0.89, "hydrogen_bonds_accepted": 1, "angle_from_the_leaving_atom": 91}]}, {"point": "saddle 2", "what": "Between the two ends of its descents, Si2–Si6 breaks.", "unstable_mode_per_cm": "90i", "that_mode_mostly_changes": ["Si2–Si6"], "free_energy_at_25_C_kJ_per_mol": {"ωB97M-V": 87.7, "PBE0-D3(BJ)": 82.4, "r²SCAN-D4": 77.5, "LC-ωPBE-D3(BJ)": 97.4, "ωB97M-V in C-PCM": 97.6}, "energy_without_thermal_terms_by_ωB97M-V_kJ_per_mol": 39.2, "centre": "Si2", "centre's_charge": 1.38, "centre's_neighbours": [{"atoms": "Si2–Si6", "group": "SiH₃, which leaves", "length_ang": 2.98, "bond_order": 0.38, "charge": -0.15}, {"atoms": "Si2–O1", "group": "OH", "length_ang": 1.683, "bond_order": 0.69, "charge": -0.86, "hydrogen_bonds_accepted": 1, "angle_from_the_leaving_atom": 84}, {"atoms": "Si2–Si3", "group": "SiH₃", "length_ang": 2.324, "bond_order": 0.92, "charge": 0.3, "angle_from_the_leaving_atom": 80}, {"atoms": "Si2–O4", "group": "O(Si)", "length_ang": 1.688, "bond_order": 0.61, "charge": -1.03, "hydrogen_bonds_accepted": 0, "angle_from_the_leaving_atom": 177}, {"atoms": "Si2–O8", "group": "OH", "length_ang": 1.685, "bond_order": 0.68, "charge": -0.86, "hydrogen_bonds_accepted": 1, "angle_from_the_leaving_atom": 83}], "other_imaginary_modes_counted_as_real_per_cm": ["13i"]}, {"point": "intermediate 2", "what": "an intermediate with the bond broken and a new group on the centre", "molecules": "Si₃H₈O₃ + SiH₃⁻ + H₃O⁺ + 2 H₂O", "free_energy_at_25_C_kJ_per_mol": {"ωB97M-V": 70.6, "PBE0-D3(BJ)": 68.5, "r²SCAN-D4": 61.1, "LC-ωPBE-D3(BJ)": 86.6, "ωB97M-V in C-PCM": 80.1}, "energy_without_thermal_terms_by_ωB97M-V_kJ_per_mol": 27.2, "centre": "Si2", "centre's_charge": 1.52, "centre's_neighbours": [{"atoms": "Si2–Si6", "group": "SiH₃, which leaves", "length_ang": 4.142, "bond_order": 0, "charge": -0.22}, {"atoms": "Si2–O1", "group": "OH", "length_ang": 1.672, "bond_order": 0.68, "charge": -0.87, "hydrogen_bonds_accepted": 1, "angle_from_the_leaving_atom": 92}, {"atoms": "Si2–Si3", "group": "SiH₃", "length_ang": 2.339, "bond_order": 0.91, "charge": 0.32, "angle_from_the_leaving_atom": 80}, {"atoms": "Si2–O4", "group": "O(Si)", "length_ang": 1.634, "bond_order": 0.74, "charge": -1.01, "hydrogen_bonds_accepted": 0, "angle_from_the_leaving_atom": 151}, {"atoms": "Si2–O7", "group": "OH", "length_ang": 1.636, "bond_order": 0.77, "charge": -0.91, "hydrogen_bonds_accepted": 1, "angle_from_the_leaving_atom": 45}], "imaginary_modes_counted_as_real_per_cm": ["40i", "25i"]}, {"point": "saddle 3", "what": "Between the two ends of its descents, H22 moves from O7 to Si6.", "unstable_mode_per_cm": "887i", "that_mode_mostly_changes": ["O7–H22", "Si6–H22"], "free_energy_at_25_C_kJ_per_mol": {"ωB97M-V": 70.2, "PBE0-D3(BJ)": 64.7, "r²SCAN-D4": 52.7, "LC-ωPBE-D3(BJ)": 82.5, "ωB97M-V in C-PCM": 78.2}, "energy_without_thermal_terms_by_ωB97M-V_kJ_per_mol": 36.0, "note": "By ωB97M-V, with the thermal terms, it lies under a neighbouring minimum, and so is no barrier from that side.", "centre": "Si2", "centre's_charge": 1.52, "centre's_neighbours": [{"atoms": "Si2–Si6", "group": "SiH₃, which leaves", "length_ang": 4.064, "bond_order": 0, "charge": -0.07}, {"atoms": "Si2–O1", "group": "OH", "length_ang": 1.678, "bond_order": 0.66, "charge": -0.87, "hydrogen_bonds_accepted": 1, "angle_from_the_leaving_atom": 100}, {"atoms": "Si2–Si3", "group": "SiH₃", "length_ang": 2.341, "bond_order": 0.9, "charge": 0.3, "angle_from_the_leaving_atom": 77}, {"atoms": "Si2–O4", "group": "O(Si)", "length_ang": 1.641, "bond_order": 0.73, "charge": -1.01, "hydrogen_bonds_accepted": 0, "angle_from_the_leaving_atom": 148}, {"atoms": "Si2–O7", "group": "OH", "length_ang": 1.62, "bond_order": 0.83, "charge": -0.95, "hydrogen_bonds_accepted": 1, "angle_from_the_leaving_atom": 43}], "other_changing_bonds": [{"atoms": "Si6–H22", "length_ang": 1.92, "bond_order": 0.45}, {"atoms": "O7–H22", "length_ang": 1.164, "bond_order": 0.46}], "other_imaginary_modes_counted_as_real_per_cm": ["14i"]}, {"point": "the products' complex", "molecules": "Si₃H₈O₃ + SiH₄ + 3 H₂O", "free_energy_at_25_C_kJ_per_mol": {"ωB97M-V": -101.7, "PBE0-D3(BJ)": -81.0, "r²SCAN-D4": -93.9, "LC-ωPBE-D3(BJ)": -91.6, "ωB97M-V in C-PCM": -99.2}, "energy_without_thermal_terms_by_ωB97M-V_kJ_per_mol": -143.6, "centre": "Si2", "centre's_charge": 1.52, "centre's_neighbours": [{"atoms": "Si2–Si6", "group": "SiH₄, which leaves", "length_ang": 4.109, "bond_order": 0, "charge": 0.56}, {"atoms": "Si2–O1", "group": "OH", "length_ang": 1.643, "bond_order": 0.76, "charge": -0.94, "hydrogen_bonds_accepted": 0}, {"atoms": "Si2–Si3", "group": "SiH₃", "length_ang": 2.34, "bond_order": 0.91, "charge": 0.31}, {"atoms": "Si2–O4", "group": "O(Si)", "length_ang": 1.644, "bond_order": 0.7, "charge": -1.01, "hydrogen_bonds_accepted": 0}, {"atoms": "Si2–O7", "group": "OH", "length_ang": 1.638, "bond_order": 0.79, "charge": -0.93, "hydrogen_bonds_accepted": 0}]}], "barrier": {"at_25_C_kJ_per_mol": {"ωB97M-V": 87.7, "PBE0-D3(BJ)": 82.4, "r²SCAN-D4": 77.5, "LC-ωPBE-D3(BJ)": 97.4, "ωB97M-V in C-PCM": 97.6}, "range_over_the_methods_kJ_per_mol": 20.1, "that_range_as_percent_of_ωB97M-V's_barrier": 23, "by_ωB97M-V_it_runs": "from the separate reactants to saddle 2", "its_parts_by_ωB97M-V_kJ_per_mol": {"energy_in_a_vacuum": 89.9, "the_continuum": -50.7, "zero_point_energy": 2.0, "thermal_enthalpy": -3.3, "minus_T_times_entropy": 49.8}, "the_same_rise_by_the_structures'_B3LYP-D4_kJ_per_mol": 101.1}, "rates": [{"celsius": 25, "barrier_by_ωB97M-V_kJ_per_mol": 87.7, "log10_of_the_rate_per_second_in_pure_water": {"ωB97M-V": -2.6, "PBE0-D3(BJ)": -1.6, "r²SCAN-D4": -0.8, "LC-ωPBE-D3(BJ)": -4.3, "ωB97M-V in C-PCM": -4.3}}, {"celsius": 80, "barrier_by_ωB97M-V_kJ_per_mol": 97.4, "log10_of_the_rate_per_second_in_pure_water": {"ωB97M-V": -1.5, "PBE0-D3(BJ)": -0.8, "r²SCAN-D4": 0.0, "LC-ωPBE-D3(BJ)": -3.0, "ωB97M-V in C-PCM": -3.0}}, {"celsius": 160, "barrier_by_ωB97M-V_kJ_per_mol": 111.6, "log10_of_the_rate_per_second_in_pure_water": {"ωB97M-V": -0.5, "PBE0-D3(BJ)": 0.1, "r²SCAN-D4": 0.7, "LC-ωPBE-D3(BJ)": -1.7, "ωB97M-V in C-PCM": -1.7}}], "another_path": {"mechanism": "associative: the centre takes a new group, and the bond breaks afterwards", "points": ["the reactants' complex", "saddle 1", "intermediate 1", {"point": "saddle 4", "what": "Between the two ends of its descents, Si2–Si6 breaks, H11 moves from O1 to Si6 and H24 moves from O8 to O1.", "unstable_mode_per_cm": "93i", "that_mode_mostly_changes": ["Si2–Si6"], "free_energy_at_25_C_kJ_per_mol": {"ωB97M-V": 90.6, "PBE0-D3(BJ)": 88.6, "r²SCAN-D4": 84.1, "LC-ωPBE-D3(BJ)": 102.8, "ωB97M-V in C-PCM": 100.4}, "energy_without_thermal_terms_by_ωB97M-V_kJ_per_mol": 36.7, "centre": "Si2", "centre's_charge": 1.38, "centre's_neighbours": [{"atoms": "Si2–Si6", "group": "SiH₃, which leaves", "length_ang": 3.051, "bond_order": 0.33, "charge": -0.18}, {"atoms": "Si2–O1", "group": "OH", "length_ang": 1.69, "bond_order": 0.67, "charge": -0.85, "hydrogen_bonds_accepted": 1, "angle_from_the_leaving_atom": 84}, {"atoms": "Si2–Si3", "group": "SiH₃", "length_ang": 2.32, "bond_order": 0.92, "charge": 0.33, "angle_from_the_leaving_atom": 78}, {"atoms": "Si2–O4", "group": "O(Si)", "length_ang": 1.679, "bond_order": 0.63, "charge": -1.03, "hydrogen_bonds_accepted": 0, "angle_from_the_leaving_atom": 177}, {"atoms": "Si2–O7", "group": "OH", "length_ang": 1.683, "bond_order": 0.69, "charge": -0.87, "hydrogen_bonds_accepted": 1, "angle_from_the_leaving_atom": 82}]}, "the products' complex"], "barrier_at_25_C_kJ_per_mol": {"ωB97M-V": 90.6, "PBE0-D3(BJ)": 88.6, "r²SCAN-D4": 84.1, "LC-ωPBE-D3(BJ)": 102.8, "ωB97M-V in C-PCM": 100.4}}, "net_reaction": {"about": "That bond's reaction with the neutral reagent, between separate molecules in the continuum with no explicit water, each at 1 mol/L but for water, which is pure. Against eight measured equilibria, ωB97M-V's net reactions are 28 kJ/mol (109%) too favourable for the four in which HF replaces a borate's OH, and 6 (47%) off on average for the rest.", "smiles": "O + O[Si]([SiH3])([SiH3])O[SiH3] >> O[Si](O)([SiH3])O[SiH3] + [SiH4]", "free_energy_at_25_C_kJ_per_mol": {"ωB97M-V": -128.5, "PBE0-D3(BJ)": -106.6, "r²SCAN-D4": -122.4, "LC-ωPBE-D3(BJ)": -113.3, "CCSD(T)": -123.3, "ωB97M-V in C-PCM": -133.1}, "energy_without_thermal_terms_by_ωB97M-V_kJ_per_mol": -113.0}, "other_saddles_or_held_points": {"about": "These are the structures' own B3LYP-D4 energies, with no thermal terms, above the reactants' complex. None is on the paths above.", "list": [{"between": ["the reactants' complex", "intermediate 2"], "is_a_saddle": true, "energy_kJ_per_mol": 88.7, "changing_bonds_ang": ["Si–Si 3.05", "O–H 1.52", "O–H 1.03"]}]}, "starts_in_the_search": 8559, "series": ["Si(SiH₃)(OH)R–SiH₃, in which what changes is the group R on the centre", "Si(OSiH₃)(SiH₃)(OH)–SiH₃ with each etchant"], "structures_ang": {"the separate cluster": ["O 1.835 -0.518 0.989", "Si 0.522 0.165 0.232", "Si 0.935 -0.160 -2.062", "Si 0.239 2.407 0.884", "O -0.864 -0.613 0.672", "Si -1.834 -1.936 0.521", "H 1.948 -0.393 1.944", "H -0.222 0.324 -2.860", "H 2.146 0.598 -2.476", "H 1.149 -1.601 -2.360", "H 1.430 3.215 0.508", "H 0.049 2.498 2.357", "H -0.956 2.988 0.215", "H -3.223 -1.529 0.833", "H -1.396 -2.989 1.469", "H -1.759 -2.456 -0.867"], "the reactants' complex": ["O 0.353 0.607 -1.428", "Si 0.542 1.230 0.096", "Si -0.996 2.967 0.486", "O 0.183 0.050 1.211", "Si 0.891 -1.040 2.236", "Si 2.809 1.845 0.265", "O -2.186 0.239 -2.108", "O 1.152 -2.063 -1.488", "O -2.469 -1.079 0.262", "O -1.134 -3.302 -0.621", "H -0.588 0.511 -1.763", "H -0.901 4.007 -0.572", "H -0.715 3.603 1.801", "H -2.384 2.431 0.507", "H 0.320 -2.379 1.973", "H 0.608 -0.640 3.634", "H 2.355 -1.052 2.004", "H 3.158 2.146 1.679", "H 3.696 0.759 -0.228", "H 3.047 3.064 -0.553", "H -2.712 1.053 -2.128", "H -2.430 -0.215 -1.259", "H 0.917 -1.111 -1.563", "H 1.454 -2.323 -2.372", "H -2.023 -1.919 -0.016", "H -1.784 -0.615 0.773", "H -0.287 -2.905 -0.947", "H -0.874 -3.874 0.116"], "saddle 1": ["O -1.063 -0.166 1.263", "Si 0.345 -0.750 0.471", "Si 1.591 -2.465 1.516", "O -0.689 -1.892 -0.470", "Si -0.581 -3.181 -1.452", "Si 1.015 0.231 -1.568", "O -2.437 2.712 -1.530", "O 1.347 0.504 1.401", "O 0.811 2.929 1.048", "O -1.551 2.442 0.988", "H -1.841 -0.683 0.999", "H 2.921 -2.633 0.857", "H 0.940 -3.808 1.494", "H 1.881 -2.146 2.947", "H -0.981 -2.830 -2.843", "H -1.476 -4.274 -0.985", "H 0.807 -3.721 -1.506", "H 2.057 1.297 -1.521", "H 1.528 -0.828 -2.488", "H -0.168 0.824 -2.264", "H -1.816 2.234 -2.104", "H -2.422 3.626 -1.858", "H 1.333 0.381 2.363", "H -0.365 2.792 1.021", "H 1.120 1.934 1.216", "H 1.059 3.448 1.831", "H -1.471 1.451 1.115", "H -1.892 2.571 0.058"], "intermediate 1": ["O -1.079 -0.147 1.254", "Si 0.371 -0.730 0.509", "Si 1.516 -2.511 1.561", "O -0.664 -1.831 -0.496", "Si -0.545 -3.118 -1.479", "Si 1.099 0.277 -1.495", "O -2.476 2.622 -1.370", "O 1.331 0.470 1.479", "O 0.871 3.049 1.223", "O -1.564 2.351 1.045", "H -1.850 -0.650 0.943", "H 2.883 -2.681 0.984", "H 0.850 -3.843 1.455", "H 1.720 -2.245 3.018", "H -0.940 -2.765 -2.871", "H -1.435 -4.220 -1.022", "H 0.846 -3.652 -1.530", "H 2.149 1.333 -1.400", "H 1.620 -0.761 -2.435", "H -0.063 0.901 -2.199", "H -1.849 2.204 -1.983", "H -2.542 3.544 -1.668", "H 1.271 0.347 2.440", "H -0.611 2.756 1.083", "H 1.263 3.388 0.403", "H 1.158 2.084 1.290", "H -1.412 1.335 1.157", "H -1.919 2.491 0.101"], "saddle 2": ["O -0.927 0.378 -1.455", "Si -0.914 -0.053 0.171", "Si -2.753 -1.129 1.098", "O 0.199 -1.304 -0.045", "Si 1.060 -2.453 0.728", "Si -2.784 2.248 0.466", "O 1.344 0.406 -2.891", "O 0.067 0.876 1.179", "O 3.289 0.024 -1.365", "O 2.725 0.995 0.866", "H -1.509 1.126 -1.659", "H -3.100 -0.499 2.400", "H -2.564 -2.594 1.362", "H -3.923 -0.999 0.189", "H 2.406 -2.553 0.106", "H 1.224 -2.131 2.170", "H 0.387 -3.772 0.612", "H -2.260 3.317 1.412", "H -3.020 3.106 -0.766", "H -4.205 2.134 0.973", "H 2.460 0.157 -2.009", "H 0.487 0.367 -2.385", "H 1.280 -0.278 -3.576", "H -0.330 1.706 1.483", "H 3.440 -0.933 -1.268", "H 3.051 0.411 -0.407", "H 1.742 0.949 1.018", "H 3.130 0.496 1.593"], "intermediate 2": ["O -0.391 0.377 -1.582", "Si -0.493 1.354 -0.228", "Si -2.725 1.843 0.271", "O 0.331 2.734 -0.521", "Si 1.812 3.465 -0.443", "Si -1.405 -1.888 2.182", "O 0.295 0.540 0.952", "O 0.143 -3.684 -0.715", "O 2.672 -0.659 0.301", "O 1.320 -1.611 -1.636", "H -0.748 0.689 -2.428", "H -3.534 0.598 0.272", "H -2.816 2.483 1.609", "H -3.280 2.776 -0.746", "H 2.856 2.552 -0.968", "H 1.752 4.693 -1.266", "H 2.122 3.813 0.964", "H -1.021 -2.679 3.425", "H -2.886 -1.717 2.495", "H -1.576 -3.098 1.253", "H 1.962 -1.285 -0.892", "H -0.226 -0.246 1.398", "H -0.487 -3.432 -0.006", "H -0.392 -4.151 -1.377", "H 1.909 -0.133 0.649", "H 3.336 -0.007 0.027", "H 0.631 -0.878 -1.706", "H 0.835 -2.449 -1.282"], "saddle 3": ["O -0.166 0.412 -1.726", "Si -0.361 1.312 -0.324", "Si -2.641 1.615 0.110", "O 0.339 2.775 -0.573", "Si 1.676 3.690 -0.253", "Si -1.216 -1.681 2.290", "O 0.414 0.500 0.844", "O -0.184 -3.671 -0.788", "O 2.611 -0.934 0.295", "O 1.278 -1.762 -1.692", "H -0.486 0.764 -2.572", "H -3.344 0.305 0.113", "H -2.837 2.260 1.435", "H -3.263 2.479 -0.930", "H 2.896 3.001 -0.741", "H 1.514 4.982 -0.957", "H 1.794 3.923 1.206", "H -0.642 -2.426 3.478", "H -2.600 -1.364 2.818", "H -1.574 -2.876 1.414", "H 1.917 -1.496 -0.915", "H -0.196 -0.308 1.418", "H -0.693 -3.368 -0.008", "H -0.853 -3.973 -1.424", "H 1.885 -0.312 0.578", "H 3.365 -0.372 0.057", "H 0.684 -0.952 -1.804", "H 0.683 -2.525 -1.349"], "the products' complex": ["O 1.173 -0.923 -1.279", "Si -0.019 -1.443 -0.275", "Si 0.748 -3.210 1.053", "O -0.458 -0.157 0.650", "Si -1.641 0.831 1.220", "Si 2.075 0.551 2.644", "O -1.311 -2.011 -1.106", "O -1.226 2.108 -2.298", "O -2.520 -0.252 -2.716", "O 1.386 1.796 -1.372", "H 1.322 0.053 -1.335", "H 0.916 -4.443 0.237", "H 2.057 -2.886 1.677", "H -0.227 -3.503 2.138", "H -1.283 2.238 0.927", "H -2.937 0.504 0.577", "H -1.758 0.651 2.687", "H 1.207 -0.482 3.256", "H 2.652 0.046 1.377", "H 3.178 0.875 3.584", "H 1.289 1.781 2.384", "H -1.776 -1.389 -1.735", "H -1.688 2.705 -1.690", "H -0.312 2.033 -1.940", "H 1.541 2.176 -0.491", "H -2.050 0.610 -2.573", "H -2.398 -0.454 -3.656", "H 2.061 2.196 -1.943"], "saddle 4": ["O -0.370 0.837 1.254", "Si 0.196 -0.646 0.675", "Si 1.322 -2.086 2.104", "O 1.403 0.030 -0.277", "Si 2.222 -0.212 -1.672", "Si -2.095 -1.780 2.340", "O -0.724 -1.288 -0.579", "O -0.885 2.511 -0.676", "O -1.632 0.695 -2.304", "O 1.316 3.567 -1.505", "H -1.102 0.740 1.886", "H 1.172 -1.617 3.507", "H 0.747 -3.452 1.993", "H 2.791 -2.205 1.832", "H 3.451 0.619 -1.641", "H 2.607 -1.640 -1.821", "H 1.406 0.183 -2.847", "H -1.966 -2.728 3.514", "H -3.200 -0.878 2.870", "H -2.933 -2.651 1.414", "H -1.483 -1.820 -0.291", "H -2.596 0.637 -2.399", "H -1.226 1.846 -1.391", "H -0.675 1.939 0.135", "H 2.068 3.323 -0.941", "H -0.005 2.914 -1.010", "H -1.370 -0.099 -1.777", "H 1.561 3.260 -2.393"]}, "run_times": ["search by a learned potential (OrbMol-v2) plus a model of solvation (28 atoms): 767 s on 32 vCPUs (Intel Xeon).", "convergence of saddles, with the descents to their ends, by B3LYP-D4 in C-PCM water, in PySCF, 5 runs (28 atoms): 620 to 916 s each on 8 vCPUs (AMD EPYC).", "relaxation of the lowest candidates by B3LYP-D4 in C-PCM water, in PySCF, 5 runs (28 atoms): 144 to 1,350 s each on 8 vCPUs (AMD EPYC).", "vibrations by B3LYP-D4 in C-PCM water, in PySCF, 8 runs (28 atoms): 381 to 679 s each on 32 vCPUs (AMD EPYC, Intel Xeon).", "search by a learned potential (OrbMol-v2) plus a model of solvation, 3 runs (12 to 16 atoms): 126 to 287 s each on 16 vCPUs (AMD EPYC).", "relaxation of the lowest candidates by B3LYP-D4 in C-PCM water, in PySCF, 5 runs (3 to 16 atoms): 15 to 224 s each on 4 vCPUs (AMD EPYC).", "vibrations by B3LYP-D4 in C-PCM water, in PySCF, 2 runs (14 to 16 atoms): 86 to 168 s each on 16 vCPUs (AMD EPYC, Intel Xeon).", "vibrations by B3LYP-D4 in C-PCM water, in PySCF, 3 runs (3 to 12 atoms): 7 to 235 s each on 4 vCPUs (AMD EPYC, Intel Xeon).", "search by a learned potential (OrbMol-v2) plus a model of solvation, 2 runs (3 to 5 atoms): 10 to 16 s each on 4 vCPUs (AMD EPYC).", "def2-TZVPD single points in PySCF, in four functionals in SMD water, and in ωB97M-V also in C-PCM and a vacuum, 13 runs (3 to 28 atoms): 18 to 988 s each on 4 vCPUs (AMD EPYC)."]}